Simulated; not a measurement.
{"formula": "Ca2MgPt4Ga3", "space_group": "P-4m2", "property": "orbital make-up of the electronic states", "method": {"name": "r²SCAN, with Löwdin's projections of the states", "program": "our DFT code", "known_error": "In our tests on 61 crystals, our DFT code and VASP agreed within 0.05 eV on a centre and 1 point on a share nine times in ten, but another choice of orbitals often changes a share by 10 to 60% of itself, and typically moves a centre by 0.1 eV, or by 0.3 for an early metal's d and 0.7 for a metal's p."}, "notes": ["Our DFT code projects the states on free atoms' orbitals, made orthogonal by Löwdin's method, and our own script averages over energy, so counts and shares are approximate.", "A shell's centre is the mean energy of the middle 80% of its filled states, over all its element's atoms, and its marks are the means around their 10% and 90% points. Its count includes its share of the bonds, so a formally empty shell has one too.", "Energies are from the Fermi level, and states are counted down to −12 eV, or −17 for Ga 4s and Ga 4p. A shell may have gaps between its marks, so its centre is a mean and needn't be a level. Weight in a distant band can pull a mark far out, and the centre too.", "Densities of states are of both spins, and are converged to about 5%, except beside narrow peaks and in dips. Those at the Fermi level are averaged over about 0.1 eV, so beside a steep edge they take in its tail.", "The rest of the states lies in shells that aren't named, such as most elements' outer s, or in no orbital, as between the atoms. Most metals' empty p shells aren't projected on, so their neighbours' counts and shares take in part of that weight.", "The empty d shell of Ca is projected on for the shares, and not for the counts.", "The d shell of Ca is wide enough to take in part of the neighbours' states, so its weight at the Fermi level can be too high.", "These states are calculated without spin–orbit coupling, which would split Pt 5d."], "structure": {"cell": {"a": 4.112, "c": 11.13}, "sites": [["Ca", "2g", 0, 0.5, 0.2548], ["Mg", "1a", 0, 0, 0], ["Pt", "1c", 0.5, 0.5, 0.5], ["Pt", "1d", 0, 0, 0.5], ["Pt", "2g", 0, 0.5, 0.8551], ["Ga", "1b", 0.5, 0.5, 0], ["Ga", "2g", 0, 0.5, 0.6315]], "relaxed_in": "r²SCAN", "starting_structure": "a calculated one from the Alexandria database"}, "values": {"filled_shells": {"Pt 5d": {"electrons_per_atom": 9.1, "centre_eV": -3.59, "lower_mark_eV": -5.2, "upper_mark_eV": -2.3}, "Ga 4s": {"electrons_per_atom": 1.4, "centre_eV": -6.85, "lower_mark_eV": -8.9, "upper_mark_eV": -1.5}, "Ga 4p": {"electrons_per_atom": 2.5, "centre_eV": -3.45, "lower_mark_eV": -6.0, "upper_mark_eV": -0.6}}, "states_at_the_fermi_level_per_eV_per_atom": 0.35, "mean_states_per_eV_per_atom_in_ranges_from_the_fermi_level": {"−1.5 to 0 eV": 0.3, "−0.3 to 0 eV": 0.33, "0 to 0.3 eV": 0.37, "0 to 1.5 eV": 0.45}, "shares_at_the_fermi_level_percent": {"Ga 4p": 37, "Pt 5d": 20, "Ca 3d": 18, "Ga 4s": 6, "the rest": 20}, "states_at_the_fermi_level_per_eV_per_atom_of_its_element": {"Ca 3d": 0.31, "Pt 5d": 0.17, "Ga 4s": 0.07, "Ga 4p": 0.44}}, "ground_state": {"method": "r²SCAN", "program": "our DFT code", "energy_above_hull_meV_per_atom": 3, "magnetic_order": "none"}, "notes_on_the_results": {"notes": ["Within 1.5 eV of the Fermi level the density of states, per eV and atom and averaged over about 0.1 eV, is highest (0.54) at +1.10 eV. Within 1.5 eV of the Fermi level it is lowest (0.23) at −1.30 eV."]}, "run_times": {"this_property": ["Our DFT code, r²SCAN single point with density of states, 2 runs (10 atoms, 324 k-points, 1,536-point k-mesh for the density of states): 33 to 35 s each on 16 vCPUs (AMD EPYC).", "Of these, the runs added for the analysis of the shells (methods run: r²SCAN) used 8.8 vCPU-minutes.", "Of these, the runs added for the analysis of the Fermi level (methods run: r²SCAN) used 9.3 vCPU-minutes.", "A calculation may also rest on runs that weren't added for it."]}}